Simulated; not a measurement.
{"formula": "CdGa4As4Se", "space_group": "R3m", "property": "orbital make-up of the electronic states", "method": {"name": "r²SCAN, with Löwdin's projections of the states", "program": "our DFT code", "known_error": "In our tests on 61 crystals, our DFT code and VASP agreed within 0.05 eV on a centre and 1 point on a share nine times in ten, but another choice of orbitals often changes a share by 10 to 60% of itself, and typically moves a centre by 0.1 eV, or by 0.3 for an early metal's d and 0.7 for a metal's p."}, "notes": ["Our DFT code projects the states on free atoms' orbitals, made orthogonal by Löwdin's method, and our own script averages over energy, so counts and shares are approximate.", "A shell's centre is the mean energy of the middle 80% of its filled states, over all its element's atoms, and its marks are the means around their 10% and 90% points. Its count includes its share of the bonds, so a formally empty shell has one too.", "In our tests against measurement (in arXiv:1505.05245 and arXiv:2007.11150), r²SCAN put the d states of Zn and Cd 1.6 to 3.2 eV too high.", "Energies are from the valence-band top, and states are counted down to −17 eV. A shell may have gaps between its marks, so its centre is a mean and needn't be a level. Weight in a distant band can pull a mark far out, and the centre too.", "The shares of the highest filled and the lowest empty state are means over any states that are degenerate with them. Those within 0.3 eV can differ, since a flatter band nearby can outweigh that state.", "The rest of the states lies in shells that aren't named, such as most elements' outer s, or in no orbital, as between the atoms. Most metals' empty p shells aren't projected on, so their neighbours' counts and shares take in part of that weight.", "These states are calculated without spin–orbit coupling, which would split Se 4p."], "structure": {"cell": {"a": 4.042, "c": 50.446}, "sites": [["Cd", "3a", 0, 0, 0], ["Ga", "3a", 0, 0, 0.1964], ["Ga", "3a", 0, 0, 0.4004], ["Ga", "3a", 0, 0, 0.5941], ["Ga", "3a", 0, 0, 0.7984], ["As", "3a", 0, 0, 0.0513], ["As", "3a", 0, 0, 0.2453], ["As", "3a", 0, 0, 0.4493], ["As", "3a", 0, 0, 0.8473], ["Se", "3a", 0, 0, 0.6422]], "relaxed_in": "r²SCAN", "starting_structure": "a calculated one from the Materials Project"}, "values": {"filled_shells": {"Cd 4d": {"electrons_per_atom": 10.0, "centre_eV": -8.53, "lower_mark_eV": -8.7, "upper_mark_eV": -8.3}, "Ga 4s": {"electrons_per_atom": 1.1, "centre_eV": -6.93, "lower_mark_eV": -11.9, "upper_mark_eV": -3.7}, "Ga 4p": {"electrons_per_atom": 1.8, "centre_eV": null, "lower_mark_eV": null, "upper_mark_eV": -1.3}, "As 4s": {"electrons_per_atom": 1.5, "centre_eV": -10.89, "lower_mark_eV": -12.5, "upper_mark_eV": -6.6}, "As 4p": {"electrons_per_atom": 3.7, "centre_eV": -2.88, "lower_mark_eV": -6.3, "upper_mark_eV": -1.0}, "Se 4p": {"electrons_per_atom": 5.0, "centre_eV": -2.84, "lower_mark_eV": -5.9, "upper_mark_eV": -1.1}}, "shares_within_0.3_eV_of_the_valence_band_top_percent": {"As 4p": 75, "Ga 4p": 13, "Se 4p": 8, "Cd 4d": 1, "the rest": 3}, "shares_within_0.3_eV_of_the_conduction_band_bottom_percent": {"Ga 4s": 43, "As 4s": 29, "As 4p": 10, "Ga 4p": 2, "Se 4p": 2, "the rest": 14}, "shares_of_the_highest_filled_state_percent": {"As 4p": 78, "Ga 4p": 13, "Se 4p": 6, "Cd 4d": 1, "the rest": 2}, "shares_of_the_lowest_empty_state_percent": {"Ga 4s": 49, "As 4s": 34, "As 4p": 1, "the rest": 15}}, "ground_state": {"method": "r²SCAN", "program": "our DFT code", "energy_above_hull_meV_per_atom": 24, "magnetic_order": "none"}, "notes_on_the_results": {"notes": ["Part of Ga 4p lies far down, among the s bands, which pull its lower mark down to −11.4 eV, and can pull its centre too, which comes out at −4.55 eV, so neither is given as a value.", "The remaining notes are on the crystal's structure and ground state.", "At its size, the gap in r²SCAN is typically 20 to 40% too narrow, by our tests, and can be under half the real one."]}, "run_times": {"this_property": ["Our DFT code, r²SCAN single point with density of states (10 atoms, 9×9×9 k-mesh, 16×16×16 k-mesh for the density of states): 81 s on 16 vCPUs (AMD EPYC)."]}}